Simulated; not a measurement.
{"formula": "GaAs", "space_group": "F-43m", "property": "point defect", "of": {"defect": "Be on Ga's site"}, "method": {"name": "HSE06 supercell at one k-point, with the atoms relaxed from where r²SCAN left them after a search in PBEsol, and corrected for its size, with r²SCAN's changes of energy in a larger supercell of 128 atoms", "program": "VASP 6.6.1, with our DFT code for the band gap and the permittivities, and pydefect 0.10.1 for the correction", "known_error": "Only two deep acceptors' levels were checked, which were 0.06 and 0.13 eV deeper than measured; those tests had no larger supercell and no relaxation in the hybrid. This method failed a later check on impurities of many sorts, though it would have passed without the cases in Ge. It missed 11 of 52 measured levels, and we allowed at most a fifth. With each missed one put at a band edge, it was off by 17% of the gap on average, and a guess of mid-gap by 24%. That leaves out 54 more, which it hadn't settled or hadn't been run for. Of the 33 in hosts other than Ge it missed 2, and was off by 9%, against that guess's 24%."}, "notes": ["Charges from +1 to −1 were calculated, in a supercell of 54 atoms whose images lie 12.0 Å apart. There, at one mean-value k-point, away from Γ, VASP relaxed six defect structures with PBEsol, and then, with r²SCAN, the best at each charge that the defect held. A relaxation stops, often at its first step in the second functional, once it is predicted to gain under 4 meV more in the first or 8 meV in the second, and that gain is counted. One that runs out of steps may have up to 50 meV left. The size correction (after Kumagai and Oba) uses a static permittivity of 13.6.", "Only the nearest neighbours are listed, so longer bonds may be left out.", "A shallow level's depth isn't the hybrid's own, since the model takes its mass and permittivity from the study in r²SCAN."], "caution": "Some of these results are doubtful; see the notes after them.", "values": {"host_band_gap_eV": 1.35, "stable_charges": [0, -1], "transition_levels": [{"charges": "0/-1", "above_valence_band_eV": 0.03, "below_conduction_band_eV": 1.32, "kind": "shallow acceptor"}]}, "measured": ["Measured on GaAs (zincblende, F-43m): defect level above the valence band 0.028 eV (for Be, acceptor).", "Measured on GaAs (zincblende, F-43m): defect level above the valence band 0.028 eV (for Be, acceptor, Ga site).", "Measured on GaAs (F-43m): defect level above the valence band 0.028 eV (for Be, shallow acceptor).", "Measured on GaAs (F-43m): defect level above the valence band 29 meV, or 0.029 eV (for Be, shallow acceptor)."], "structure": {"cell": {"a": 5.666}, "sites": [["Ga", "4a", 0, 0, 0], ["As", "4c", 0.25, 0.25, 0.25]], "relaxed_in": "r²SCAN", "starting_structure": "a measured one from the Crystallography Open Database"}, "ground_state": {"method": "r²SCAN", "program": "our DFT code", "energy_above_hull_meV_per_atom": 0, "magnetic_order": "none"}, "notes_on_the_results": {"notes": ["VASP then relaxed the perfect cell and two of the defect's structures in HSE06, on the same lattice. The perfect cell's atoms hardly moved. The valence-band top is the perfect cell's highest level, moved by r²SCAN's step from its k-point to the true top, and the gap of 1.4 eV is HSE06's by our DFT code.", "With r²SCAN, VASP also relaxed the states that are stable or nearly so in a larger supercell, of 128 atoms whose images lie 16.0 Å apart, and corrected them likewise. That changed their energies by −0.01 eV at −1. HSE06 wasn't run in that cell, and its energies at those charges are given the same changes.", "As the Fermi level rises through the gap, the defect's charge goes from 0 to −1. (0/−1) is shallow: no deeper state of its hole was found, and a hydrogen-like model with a calculated band mass of 0.41 free-electron masses binds it by roughly 0.031 eV. No positive state was found to be stable in the gap.", "Counting from the valence-band top, the study from r²SCAN's energies, in the same gap, has (0/−1) shallow, about 0.031 eV from the valence-band top by a hydrogen-like model.", "At a charge of −1, it has 4 As at 2.30 Å, where Ga had 4 As at 2.45 Å.", "In HSE06 some of the charge is in a band at a charge of 0, so that state is left out.", "The defect's own relaxation in HSE06 gained 0.00 eV at −1.", "These further numbers aren't settled. A state at a charge of 0 isn't counted, since some of the charge is in a band. If it is counted, then by HSE06's own states, at 0 and −1, (0/−1) lies 0.13 eV above the valence-band top. The energy of so spread a hole depends on the cell. At its one k-point, the perfect crystal's highest filled level lies 0.14 eV below the valence-band top, and the hole gains up to 0.11 eV by exchange with itself.", "The remaining notes are on the crystal's structure and ground state.", "At its size, the gap in r²SCAN is typically 20 to 40% too narrow, by our tests, and can be under half the real one."]}, "run_times": {"this_property": ["Our DFT code, r²SCAN single point (2 atoms, 6×6×6 k-mesh): 3 s on 4 vCPUs (AMD EPYC).", "Our DFT code, HSE06 single point with band energies (2 atoms, 7×7×7 k-mesh, bands at 1 k-point): 8 s on 16 vCPUs (AMD EPYC).", "Our DFT code, r²SCAN single point with band energies (2 atoms, 7×7×7 k-mesh, bands at 4 k-points): 4 s on 4 vCPUs (AMD EPYC).", "Our DFT code, r²SCAN DFPT Γ-point phonons, permittivity and Born charges with their ground state (2 atoms, 8×8×8 k-mesh, 8×8×8 k-mesh for the density and further k-points of its own for the field's response): 16 s on 4 vCPUs (Intel Xeon).", "pydefect, finite-size charge corrections, 7 runs: 2 to 3 s each on 4 vCPUs (AMD EPYC), summing to 19 s.", "Its runs, timed or not, include those on the perfect crystal, and the semilocal search for the defect's structures."]}}